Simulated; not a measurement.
{"formula": "ZrFeCo4", "space_group": "F-43m", "property": "magnetic moments under pressure", "method": {"name": "r²SCAN, from cells of slightly less and more volume with the shape and atoms relaxed, at 0 K", "program": "dft", "known_error": "In our tests of r²SCAN on three strongly magnetic metals, the net moment's fall with pressure was within 12% of the measured one in two of them, but three times too small in YFe₂, and in 29 crystals whose d ln m/d ln V was 1 or more, another meta-GGA found no magnetic order in half, and typically differed by a factor of two in the rest."}, "notes": ["The remaining notes are on the crystal's structure and ground state.", "r²SCAN puts the magnetic metals Cr, Fe and Co too low in energy beside many of their compounds, so one that has been made can seem unstable, most of all where that element is among its competing phases.", "r²SCAN can give a metal moments that are too large, or that the real one lacks, and can choose the wrong order."], "values": {"log_moment_slope_with_log_volume": 0.74, "hydrostatic_bulk_modulus_GPa": 183}, "structure": {"cell": {"a": 6.737}, "sites": [["Zr", "4a", 0, 0, 0], ["Fe", "4c", 0.25, 0.25, 0.25], ["Co", "16e", 0.6247, 0.6247, 0.6247]], "relaxed_in": "r²SCAN", "starting_structure": "a calculated one from the Alexandria database"}, "ground_state": {"method": "r²SCAN", "program": "dft", "energy_above_hull_meV_per_atom": 65, "magnetic_order": "ferromagnetic"}, "notes_on_the_results": {"notes": ["With 2% less and more volume (steps of 0.02 in ln V), and the shape and atoms relaxed, in the same magnetic order, the pressure changes by +3.83 and −3.48 GPa, which is a bulk modulus of 183 GPa.", "The integral of the spin density's size, which is 1.90 μB per atom, changes by −1.47% when squeezed and by +1.49% when stretched, so d ln m/d ln V is 0.74. The net moment changes by −0.080 and +0.089 μB per formula unit."]}, "run_times": {"this_property": ["r²SCAN relaxation in a fixed cell, 3 runs (6 atoms, 11×11×11 k-mesh, spin-polarised): from 8 s (1 step) to 16 s (3 steps) on 16 vCPUs (AMD EPYC), summing to 36 s."]}}